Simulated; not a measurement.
{"formula": "Y2Sc3Rh2", "space_group": "C2/m", "property": "relaxed structure and formation energy", "method": {"name": "r²SCAN", "program": "dft", "known_error": "On alloys and other crystals with few anions or none in our tests, it missed measured formation enthalpies by 0.05 eV per atom and volumes by 1.5% on average. Its competing phases and elements may have used one too. Put on one zero, their energies agreed within 0.13 meV per atom in nine of ten, but about one magnetic run in fifty ended in another state."}, "notes": ["A learned potential took the relaxation's first steps, and DFT finished it. No distortion of lower symmetry was looked for, except any that an order of spins or orbitals brings, so the crystal may be unstable against one.", "The hull is built from a list of measured and predicted phases of these elements, in the same method. Most of those were relaxed by a learned potential and then loosely by DFT, which in a few left the potential's cell as it was.", "In our tests the cohesive energies of 22 transition metals missed by 0.4 eV per atom on average, and a compound carries its elements' errors in proportion.", "The states at the Fermi level are averaged over about 0.1 eV.", "A label such as Sc1 counts that element's sites, in the structure's order.", "The formation energy is relative to hcp Y (ferromagnetic in r²SCAN, unlike the real metal; the moments lower that metal by about 40 meV per Y atom), hcp Sc (ferromagnetic in r²SCAN, unlike the real metal; the moments lower that metal by about 40 meV per Sc atom) and fcc Rh.", "Our list of phases has no other structure of this formula, so none was compared."], "caution": "Some of these results are doubtful; see the notes after them.", "values": {"formation_energy_eV_per_atom": -0.598, "energy_above_hull_meV_per_atom": 27, "cohesive_energy_eV_per_atom": 5.06, "band_gap_eV": 0.0, "states_at_fermi_level_per_eV_per_atom": 0.97, "unenhanced_sommerfeld_coefficient_mJ_per_K2_per_mol_of_atoms": 2.29, "density_g_per_cm3": 5.35, "volume_Å3_per_atom": 22.98, "magnetic_order": "ferromagnetic", "kind_of_order_is_decided_in_this_method": false, "net_moment_μB_per_formula_unit": 0.88, "dimensions_of_bonding": 3, "is_polar": false, "nearest_neighbours_Å": {"Sc–Rh": 2.67, "Y–Rh": 2.89}, "neighbours": {"Y": "4 Rh (2 at 2.89, 1 at 3.58 and 1 at 3.70 Å, the nearest two 79° apart), 7 Sc at 3.44 to 3.54 Å and 4 Y (2 at 3.62 and 2 at 3.69 Å)", "Sc1": "4 Rh at 2.74 Å, 4 Sc (2 at 3.29 and 2 at 3.69 Å) and 6 Y (2 at 3.52 and 4 at 3.54 Å)", "Sc2": "3 Rh (2 at 2.67 and 1 at 2.76 Å), 6 Sc at 3.21 to 3.69 Å and 4 Y (2 at 3.44 and 2 at 3.47 Å)", "Rh": "5 Sc (2 at 2.67, 2 at 2.74 and 1 at 2.76 Å), 4 Y (2 at 2.89, 1 at 3.58 and 1 at 3.70 Å) and 2 Rh at 3.69 Å"}, "lowest_mixture_of_other_formulas": [{"formula": "YScRh", "space_group": "Pnma", "share_of_atoms": 0.612, "formation_energy_eV_per_atom": -0.72, "structure_is_by_analogy": true}, {"formula": "Sc11Rh4", "space_group": "Fm-3m", "share_of_atoms": 0.306, "formation_energy_eV_per_atom": -0.601, "structure_is_by_analogy": true}, {"formula": "Y", "share_of_atoms": 0.082}], "energy_above_that_mixture_meV_per_atom": 27}, "structure": {"cell": {"a": 11.548, "b": 3.687, "c": 8.504, "beta": 117.33}, "sites": [["Y", "4i", 0.343, 0, 0.2025], ["Sc", "2a", 0, 0, 0], ["Sc", "4i", 0.1226, 0, 0.4334], ["Rh", "4i", 0.3364, 0, 0.7633]], "relaxed_in": "r²SCAN", "before_relaxation": {"source": "a calculated one from the Alexandria database", "space_group": "C2/m", "cell": {"a": 11.436, "b": 3.717, "c": 8.459, "beta": 116.79}, "sites": [["Y", "4i", 0.3449, 0, 0.2], ["Sc", "2a", 0, 0, 0], ["Sc", "4i", 0.1212, 0, 0.4345], ["Rh", "4i", 0.3356, 0, 0.7642]]}}, "notes_on_the_results": {"notes": ["The relaxed crystal is itself among the listed phases, one from Alexandria.", "The magnetic order is undecided, since a rougher run with opposed spins, which are slight within the atomic spheres, ended near or below parallel spins and wasn't followed up. DFT often gives a metal weak moments that the real one lacks, so this one's may not be real."]}, "run_times": {"relaxation_and_ground_state": ["The learned potential PET-MAD, first guess at the structure, which DFT may not use (7 atoms): 10 s on 4 vCPUs (AMD EPYC).", "r²SCAN single point, 12 runs (7 atoms): from 15 s (240 k-points, light settings) to 59 s (240 k-points, spin-polarised, light settings) on 4 vCPUs (AMD EPYC), summing to 7.0 min.", "r²SCAN single point (7 atoms, 640 k-points, spin-polarised): 37 s on 16 vCPUs (AMD EPYC).", "r²SCAN relaxation, 2 runs (7 atoms, 240 k-points): 10 s (5 steps) and 26 s (spin-polarised, 6 steps) on 16 vCPUs (AMD EPYC).", "r²SCAN single point with band energies (7 atoms, 640 k-points, bands at 420 k-points, spin-polarised): 46 s on 16 vCPUs (AMD EPYC).", "Together these used 61 vCPU-minutes."]}}